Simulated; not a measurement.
{"formula": "AcZnPuO6", "space_group": "P312", "property": "magnetic ground state among collinear orders", "method": {"name": "r²SCAN+U (U = 1 eV on Pu)", "program": "dft", "known_error": "Our tests don't give its error for the magnetic order of a compound of Np or Pu, and it can choose the wrong order, or give one to a crystal that really has none."}, "notes": ["The moments are spins alone, and a site's is that within a sphere whose radius is about 0.4 of its atom's shortest bond.", "The values with spin–orbit coupling rest on a further run, with no atom moved and the spins started along c. All the others leave it out. A small change in an actinide's spin doesn't show that the coupling matters little.", "The moments on plutonium are the spins alone, without the orbital moment, which opposes the spin and is usually as large or larger. The real moments on plutonium, and their order, may be quite different, or they may vanish.", "With spin–orbit coupling a gap in r²SCAN+U is usually too narrow, so it needn't be nearer the real one than the gap without."], "caution": "Some of these results are doubtful; see the notes after them.", "values": {"magnetic_order": "ferromagnetic", "kind_of_order_is_decided_in_this_method": false, "net_moment_μB_per_formula_unit": 1.0, "magnetisation_T": 0.086, "site_moments_μB": {"Pu": 1.27, "O": -0.08}, "with_spin_orbit": {"sizes_of_spin_moments_μB": {"Pu": 1.16}, "net_spin_moment_μB_per_formula_unit": 0.97}, "without_it_on_the_same_k_points": {"sizes_of_spin_moments_μB": {"Pu": 1.27}, "net_spin_moment_μB_per_formula_unit": 1.0}, "list_of_orders": [{"order": "spins opposed in none of the Pu–Pu pairs at 5.36 Å and all at 5.46 Å", "energy_meV_per_magnetic_atom": -0.2}, {"order": "parallel spins", "energy_meV_per_magnetic_atom": 0}, {"order": "spins opposed in 2/3 of the Pu–Pu pairs at 5.36 Å and all at 5.46 Å", "energy_meV_per_magnetic_atom": 0.3}, {"order": "spins opposed in 2/3 of the Pu–Pu pairs at 5.36 Å and none at 5.46 Å", "energy_meV_per_magnetic_atom": 0.3}]}, "structure": {"cell": {"a": 5.362, "c": 5.458}, "sites": [["Zn", "1a", 0, 0, 0], ["Ac", "1d", "1/3", "2/3", 0.5], ["Pu", "1e", "2/3", "1/3", 0], ["O", "6l", 0.3484, 0.0386, 0.2092]], "relaxed_in": "r²SCAN+U (U = 1 eV on Pu)", "starting_structure": "a calculated one from the Alexandria database"}, "ground_state": {"method": "r²SCAN+U", "program": "dft", "energy_above_hull_meV_per_atom": 90}, "notes_on_the_results": {"notes": ["By their coarse meshes of k-points, the list's energies can be several meV off.", "The lowest orders that were compared lie within 1 meV per magnetic atom of each other, so in this method the crystal would order only below about 10 K, if at all, unless other pairs of spins couple more strongly.", "The magnetic order is undecided, since the lowest states are too close to rank with confidence. One of them has opposed spins and no net moment, and the values are for another.", "No state is clearly lower than this one, of those found from five collinear starts. The list's distances and energies, per Pu, are from rougher runs with fewer k-points, on the structure relaxed from parallel spins. With the full k-points, and relaxed only where that promised a gain, the best other state lies 0.2 meV per Pu lower. That is so slight that parallel spins are shown by convention. The gap depends on the order: in r²SCAN+U and on the same k-points, another state, with opposed spins and no net moment, has a gap that is 0.06 eV wider. The list leaves out the state without moments, which lies at +941.", "The electrons with a U may settle in several states, and this is the lowest that a search found in this cell."]}}